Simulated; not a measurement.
{"formula": "La2Rh3IrSi4", "space_group": "P-4m2", "property": "Mössbauer parameters", "of": {"nucleus": "193Ir"}, "method": {"name": "r²SCAN", "program": "dft", "known_error": "These runs use's own PAW data, which differ from the ground state's."}, "notes": ["Spin–orbit coupling is left out, which can move the gradients at and beside Ir. In our tests it moved some heavy elements' by next to nothing, and Bi's in Bi₂Se₃ by over half."], "structure": {"cell": {"a": 4.193, "c": 9.984}, "sites": [["La", "2g", 0, 0.5, 0.2572], ["Rh", "1a", 0, 0, 0], ["Rh", "2g", 0, 0.5, 0.6252], ["Ir", "1b", 0.5, 0.5, 0], ["Si", "1c", 0.5, 0.5, 0.5], ["Si", "1d", 0, 0, 0.5], ["Si", "2g", 0, 0.5, 0.8744]], "relaxed_in": "r²SCAN", "starting_structure": "a calculated one from the Alexandria database"}, "values": {"sites": {"Ir": {"isomer_shift_mm_per_s": 0.2, "quadrupole_splitting_mm_per_s": 1.1, "Vzz_1e21_V_per_m2": 7.13, "asymmetry": 0, "Vzz_axis": "along c"}}}, "ground_state": {"method": "r²SCAN", "program": "dft", "energy_above_hull_meV_per_atom": 47, "magnetic_order": "none"}, "notes_on_the_results": {"notes": ["The parameters are for atoms at rest. Velocities are for the γ ray of 73 keV. The splitting has the sign of eQVzz, for the ground level's tabulated quadrupole moment Q of +751 mb (Stone, IAEA, INDC(NDS)-0833, 2021).", "By Löwdin's projections in the DFT code, Ir's d orbitals hold 8.06 electrons, and dxy + dx²−y² − (dxz + dyz)/2 − dz² is −0.18, with z along the axis of Vzz. These counts move charge from anions to cations, so they compare only between sites with like neighbours, and to about 0.03 electron. A positive imbalance makes Vzz more positive, but uneven p orbitals, which aren't counted, often outweigh it.", "The isomer shift is against Ir metal, from the density at the nucleus by a straight line that is fitted to the measured shifts of 7 sites. So few sites make the known error itself unsure, and five of them are complex ions, which we calculated in salts of our own choice.", "The remaining notes are on the crystal's structure and ground state.", "Another structure of this formula, one built by analogy with a form of Nd₂RuRh₃Si₄, in space group P-4m2 too but with its atoms arranged differently, lies 47 meV per atom below the crystal."]}, "run_times": {"this_property": ["r²SCAN single point with electric field gradients (10 atoms, 2,250 k-points): 91 s on 4 vCPUs (Intel Xeon).", "r²SCAN single point with electric field gradients on a coarser k-mesh as a check (10 atoms, 1,024 k-points): 30 s on 4 vCPUs (Intel Xeon).", "r²SCAN single point (10 atoms, 486 k-points): 37 s on 4 vCPUs (Intel Xeon).", "Together these used 11 vCPU-minutes."]}}